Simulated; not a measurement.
{"formula": "WOF4", "space_group": "P-1", "property": "relaxed structure and ground state", "method": {"name": "vdW-DF-cx", "program": "VASP 6.6.1", "in_general": "The crystal is relaxed with density functional theory in VASP, a plane-wave PAW code, using vdW-DF-cx, a nonlocal van der Waals functional, with spin. DFT starts from a learned potential's guess (PET-MAD or PET-OMat) where that lies near the starting structure, and from the starting structure too where the guess goes far. A few collinear magnetic orders are tried wherever a moment survives, and the relaxation keeps the starting symmetry unless such an order lowers it. All this is at 0 K, for perfectly ordered crystals, without zero-point energy, spin–orbit coupling or a Hubbard U. VASP gives the energies, forces and stresses, and our own optimiser moves the atoms and the cell, with the stress corrected for the finite cutoff.", "caveats": ["The real crystal has rings of four W joined through F, with O and F mixed on outer sites. This is an ordered model of it, in P-1."]}, "structure": {"cell": {"a": 5.282, "b": 8.794, "c": 8.83, "alpha": 112.07, "beta": 92.66, "gamma": 92.74}, "sites": [["W", "2i", 0.0208, 0.1923, 0.2799], ["W", "2i", 0.2655, 0.7246, 0.2485], ["O", "2i", 0.1375, 0.1658, 0.0979], ["O", "2i", 0.3733, 0.5391, 0.2202], ["F", "2i", 0.0708, 0.3335, 0.8335], ["F", "2i", 0.1129, 0.6055, 0.6689], ["F", "2i", 0.1336, 0.7771, 0.4619], ["F", "2i", 0.111, 0.9887, 0.2982], ["F", "2i", 0.302, 0.291, 0.4234], ["F", "2i", 0.3036, 0.9093, 0.7832], ["F", "2i", 0.3453, 0.7473, 0.0566], ["F", "2i", 0.457, 0.135, 0.6401]], "relaxed_in": "vdW-DF-cx", "starting_structure": "a guess, made by exchanging O and F in an entry of the Crystallography Open Database", "before_relaxation": {"space_group": "P-1", "cell": {"a": 5.15, "b": 8.676, "c": 8.676, "alpha": 112.42, "beta": 93, "gamma": 93}, "sites": [["W", "2i", 0, 0.2059, 0.2941], ["W", "2i", 0.2649, 0.7368, 0.2368], ["O", "2i", 0.1081, 0.1684, 0.1078], ["O", "2i", 0.3448, 0.5554, 0.228], ["F", "2i", 0.0782, 0.3331, 0.8331], ["F", "2i", 0.1081, 0.6078, 0.6684], ["F", "2i", 0.1285, 0.7816, 0.4734], ["F", "2i", 0.1285, 0.9734, 0.2816], ["F", "2i", 0.3103, 0.2844, 0.4224], ["F", "2i", 0.3103, 0.9224, 0.7844], ["F", "2i", 0.3448, 0.728, 0.0554], ["F", "2i", 0.4419, 0.1355, 0.6355]]}}, "values": {"volume_Å3_per_atom": 15.78, "density_g_per_cm3": 4.84, "formation_energy_eV_per_atom": -2.619, "band_gap_eV": 4.49, "least_direct_gap_eV": 4.49, "magnetic_order": "none"}, "notes_on_the_results": {"notes": ["Relaxed WOF₄: space group P-1, 24 atoms in the primitive cell, 15.78 Å³ per atom, 4.84 g/cm³", "Neighbours: W1 and W2 have 1 O at 1.69 Å and 5 F (4 at 1.84 to 1.94 and 1 at 2.38 to 2.39 Å) [WOF₅ octahedron, uneven bonds, angles 78 to 102°]. O1 and O2 have 1 W at 1.69 Å. F1, F2, F5, F6, F7 and F8 have 1 W at 1.84 to 1.86 Å. F3 and F4 have 2 W (1 at 1.94 and 1 at 2.38 to 2.39 Å) (164 to 173° apart).", "The strongest bonds, judged by their lengths, form separate W₄O₄F₁₆ groups, and the shortest contact between those is F–F at 2.79 Å.", "DFT ends in this structure both from the starting structure and from a learned potential's guess.", "Formation energy: −2.619 eV per atom, from bcc W (space group Im-3m), O₂ molecules and F₂ molecules.", "Magnetism: no moments survive from a start with parallel spins.", "Band gap (vdW-DF-cx): 4.49 eV, direct, at the zone-boundary point k = (0.5, −0.5, 0.5). The conduction bands are as low at a point near k = (0.33, −0.27, 0.25), to within 0.01 eV. Here k is in the reciprocal axes of the conventional cell."]}, "run_times": {"this_calculation": ["The learned potential PET-MAD, first guess at the structure, which DFT may not use (24 atoms): 15 s on 4 vCPUs (AMD EPYC).", "VASP, vdW-DF-cx single point, 2 runs (24 atoms, 16 k-points, spin-polarised, light settings): 2.2 to 4.8 min each on 32 vCPUs (Intel Xeon).", "The learned potential PET-OMat, finite-difference Hessian to precondition DFT's relaxation, 3 runs (24 atoms): 12 to 14 s each on 4 vCPUs (AMD EPYC), summing to 38 s.", "VASP, vdW-DF-cx relaxation, 3 runs (24 atoms): from 15 min (12 k-points, 17 steps) to 21 min (16 k-points, 13 steps) on 32 vCPUs, summing to 52 min.", "VASP, vdW-DF-cx single point with band energies (24 atoms, 36 k-points, bands at 181 k-points): 7.7 min on 32 vCPUs (Intel Xeon).", "Together these used 36 vCPU-hours."]}}